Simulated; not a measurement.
{"formula": "YTi2", "space_group": "Cmcm", "property": "a calculation that gave no result", "of": {"calculation": "magnetocrystalline anisotropy", "settings": {"functional": "r2SCAN", "self-consistent": false}}, "method": {"name": "magnetocrystalline anisotropy, for the crystal as relaxed in r²SCAN", "program": "dft"}, "notes": ["The remaining notes are on the crystal's structure and ground state.", "r²SCAN can give a metal moments that are too large, or that the real one lacks, and can choose the wrong order."], "structure": {"cell": {"a": 10.768, "b": 5.184, "c": 4.85}, "sites": [["Y", "4c", 0, 0.2286, 0.25], ["Ti", "8g", 0.1976, 0.6914, 0.25]], "relaxed_in": "r²SCAN", "starting_structure": "a calculated one from the Open Quantum Materials Database"}, "ground_state": {"method": "r²SCAN", "program": "dft", "energy_above_hull_meV_per_atom": 144, "magnetic_order": "antiferromagnetic"}, "notes_on_the_results": {"notes": ["The anisotropy is not settled, since the spins' response to spin–orbit coupling could not be solved."]}, "run_times": {"this_calculation": ["r²SCAN single point with force-theorem magnetic anisotropy, stopped by an error (6 atoms, 288 k-points, spin-polarised): 35 s on 16 vCPUs (Intel Xeon)."]}}